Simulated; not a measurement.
{"formula": "Ba3Fe2O6", "space_group": "I4/mmm", "property": "surface energy and band edges", "of": {"face": "(0 0 1)", "termination": "O, with Ba at 0.23 Å beneath it as cut"}, "method": {"name": "r²SCAN+U (U = 2.5 eV on Fe) on a slab, with HSE06 for the band edges that are marked so", "program": "dft", "known_error": "Magnets with a gap are untested, and on ten faces of other crystals ionisation energies were on average 0.8 eV too low in r²SCAN and 0.4 eV off in HSE06, and up to 1.7 and 1.1 too low. No slab in those tests had a U."}, "notes": ["The slab was started in the crystal's magnetic order, and no other was tried at the face.", "The moments are sizes, for each element's outermost atoms, however deep those lie. Each is within a sphere whose radius is about 0.4 of its atom's shortest bond, so a change in that bond at the face changes the value by that alone.", "The cut breaks 12.5 Ba–O (2.74 Å) bonds per nm², for the two new faces together.", "With a U, the d or f electrons at a face may have several states, and no other was sought.", "The slab is bare and stoichiometric. A learned potential (PET-OMat) chose its cut and starting positions, from which r²SCAN+U relaxed it, with its middle held. A reconstruction may have been missed.", "The remaining notes are on the crystal's structure and ground state.", "In our tests on oxides, the gap in r²SCAN with a U missed measured ones by 0.5 eV on average, and was about as often too wide as too narrow.", "r²SCAN+U can choose the wrong magnetic order, or give one to a crystal that really has none."], "structure": {"cell": {"a": 4.003, "c": 21.476}, "sites": [["Ba", "2a", 0, 0, 0], ["Ba", "4e", 0, 0, 0.1809], ["Fe", "4e", 0, 0, 0.3963], ["O", "4e", 0, 0, 0.3083], ["O", "8g", 0, 0.5, 0.0872]], "relaxed_in": "r²SCAN+U (U = 2.5 eV on Fe)", "starting_structure": "a calculated one, made by putting other elements into a structure from the Materials Project or the Crystallography Open Database and relaxing it with the learned potential PET-OMat", "slab": {"atoms": 44, "thickness_A": 21.5, "surface_cell": {"a": 5.66, "b": 5.66, "gamma": 90.0}}}, "values": {"surface_energy_J_per_m2": 0.44, "ionisation_energy_eV": 3.76, "electron_affinity_eV": 1.67, "ionisation_energy_hse06_eV": 4.35, "electron_affinity_hse06_eV": 1.33, "gap_at_face_eV": 2.09, "tensile_surface_stress_averaged_over_directions_N_per_m": 1.1, "outer_atoms_move_out_from_slab_middle_A": {"O": -0.02}, "moment_within_spheres_of_topmost_atoms_μB": {"Fe": 3.69}, "their_moment_within_spheres_in_the_crystal_μB": {"Fe": 3.72}}, "ground_state": {"method": "r²SCAN+U", "program": "dft", "energy_above_hull_meV_per_atom": 0, "magnetic_order": "antiferromagnetic"}, "run_times": {"this_property": ["The learned potential PET-OMat, first guess at the structure, which DFT may not use (22 atoms): 9 s on 4 vCPUs (AMD EPYC).", "The learned potential PET-OMat, screening and relaxations of candidate slabs, 4 runs: from 59 s (at most 96 atoms, 1 face) to 4.2 min (at most 96 atoms, 9 faces) on 16 vCPUs, summing to 11 min.", "r²SCAN+U relaxation in a fixed cell, 6 runs (spin-polarised, cell with vacuum): from 11 s (22 atoms, 9 k-points, 4 steps) to 2.2 min (110 atoms, 4 k-points, 5 steps) on 16 vCPUs, summing to 6.9 min.", "r²SCAN+U single point, 5 runs (22 atoms, spin-polarised): from 26 s (9 k-points, cell with vacuum) to 40 s (16 k-points, cell with vacuum) on 4 vCPUs (AMD EPYC), summing to 2.5 min.", "r²SCAN+U single point, 7 runs (spin-polarised, cell with vacuum): from 24 s (44 atoms, 16 k-points) to 2.0 min (110 atoms, 6 k-points) on 16 vCPUs, summing to 7.6 min.", "r²SCAN+U single point with band energies, 3 runs (spin-polarised, cell with vacuum): from 69 s (44 atoms, 16 k-points, bands at 28 k-points) to 6.0 min (110 atoms, 6 k-points, bands at 17 k-points) on 16 vCPUs (AMD EPYC), summing to 12 min.", "r²SCAN+U single point with band energies (22 atoms, 20 k-points, bands at 1 k-point, spin-polarised): 17 s on 4 vCPUs (AMD EPYC).", "HSE06 single point with band energies (22 atoms, 20 k-points, bands at 3 k-points, spin-polarised): 34 s on 16 vCPUs (AMD EPYC).", "HSE06 single point, 3 runs (spin-polarised, cell with vacuum): from 70 s (22 atoms, 9 k-points) to 5.4 min (66 atoms, 4 k-points) on 16 vCPUs, summing to 9.2 min.", "Together these used 13 vCPU-hours.", "These runs were for 3 cuts of its faces together."]}}